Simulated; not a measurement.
{"formula": "TmPtIn", "space_group": "P-62m", "property": "phonon-limited electrical resistivity", "method": {"name": "Harmonic phonons and their coupling to the electrons by linear response in r²SCAN, without spin–orbit coupling, and then the Boltzmann equation, whose result our own script scales to the converged plasma energy", "program": "our DFT code", "known_error": "In our tests it gave 0.35 to 1.6 times the measured resistivities of 37 compounds, and typically 0.85 times, but no crystal in those tests has 4f moments."}, "notes": ["The mesh of phonons stands for a supercell 11 Å wide. The electrons' smearing of 0.4 eV, with which the phonons were calculated, can hide a weak charge-density wave. For the sums over the Fermi surface, the phonons and their coupling were interpolated onto a much denser mesh.", "The resistivity that is given without an axis is the inverse of the conductivity's mean over directions, the mean free path is a mean too, and the plasma energy a root mean square.", "The 4f moments of Tm, which would scatter the carriers too, are left out. Spin–orbit coupling is left out, which may matter with Pt.", "In our tests on 20 superconductors, λ in r²SCAN was typically 1.5 times the value inferred from experiment.", "The remaining notes are on the crystal's structure and ground state.", "Tm is calculated as trivalent, with its 4f electrons held in the core, so their moment and levels are left out. Its PAW file is pslibrary's, regenerated with an added f projector that was set by agreement with VASP.", "The ground state's values with spin–orbit coupling are our DFT code's without it, plus the changes that VASP finds in r²SCAN, since our DFT code can't add it with our PAW files that hold 4f electrons in the core."], "caution": "The crystal's structure or ground state is in some doubt; see the notes after the results.", "values": {"resistivity_300K_microohm_cm": 39, "resistivity_by_axis_300K_microohm_cm": {"a": 62, "c": 23}, "resistivity_rise_300K_percent_per_K": 0.34, "resistivity_77K_microohm_cm": 8.1, "resistivity_of_8nm_wire_along_best_of_three_axes_300K_microohm_cm": 27, "current_weighted_mean_free_path_300K_nm": 5.0, "drude_lifetime_300K_fs": 7.6, "electronic_thermal_conductivity_by_wiedemann_franz_300K_W_per_m_K": 19, "plasma_energy_eV": 4.0, "plasma_energy_by_axis_eV": {"a": 3.2, "c": 5.3}, "root_mean_square_fermi_speed_1e6_m_per_s": 0.44, "states_of_both_spins_at_fermi_level_per_eV_per_atom": 0.69, "electron_phonon_coupling_lambda": 0.52, "transport_electron_phonon_coupling": 0.53, "phonon_energy_below_which_half_of_the_transport_coupling_lies_meV": 11, "phonon_energy_below_which_half_of_the_resistivity_at_77K_lies_meV": 10}, "structure": {"cell": {"a": 7.583, "c": 3.786}, "sites": [["Tm", "3f", 0.4051, 0, 0], ["Pt", "1a", 0, 0, 0], ["Pt", "2d", "1/3", "2/3", 0.5], ["In", "3g", 0.7376, 0, 0.5]], "relaxed_in": "r²SCAN", "starting_structure": "a calculated one from the Materials Project"}, "ground_state": {"method": "r²SCAN", "program": "our DFT code", "energy_above_hull_meV_per_atom": 0, "magnetic_order_without_4f_moments": "none"}, "notes_on_the_results": {"notes": ["In μΩ cm, the resistivity is 1207 times the transport coupling, λ_tr, over the square of the plasma energy in eV, times 0.98 for how fully 300 K excites the phonons, and times 1.03 for the rest: the current favours the states that scatter least, and the bands change within kT of the Fermi level. The rise with temperature and the value at 77 K are by Ziman's formula, which at 77 K lay 10 to 80% above the full Boltzmann equation in our tests.", "The wire is a square one along c, the best of three directions at right angles, whose walls scatter every electron diffusely. Wires in other directions may differ: in our two tests on cubic metals, they gave up to 7% more in NiAl, and about twice as much in ReO₃.", "The mean free path isn't scaled to the converged plasma energy, and its convergence with the mesh for the Fermi surface wasn't checked. With an eighth of the points on the mesh for the Fermi surface, the resistivity comes out within 1%, and the wire's differs by under 1%. The density of states on the mesh for the Fermi surface is 4% below the converged one, so λ is probably about as much too low. The figure that is given for the states at the Fermi level is the converged one, and not the mesh's. The phonons' own mesh wasn't refined. At q = (0, 0, 0.5) and q = (0.5, 0, 0.5) in the reciprocal axes of the cell that is given, where a distortion would double the primitive cell, the phonons are merely interpolated, so an instability there could be missed.", "The remaining notes are on the crystal's structure and ground state.", "Learned potentials relaxed some other structures of this formula and put them higher, and DFT didn't calculate them, so one may still be lower."]}, "run_times": {"this_property": ["Our DFT code, r²SCAN single point, 2 runs (9 atoms): 9 s (54 k-points) and 23 s (637 k-points) on 4 vCPUs (AMD EPYC).", "Our DFT code, r²SCAN relaxation (9 atoms, 250 k-points, 6 steps): 34 s on 4 vCPUs (AMD EPYC).", "Our DFT code, r²SCAN relaxation (9 atoms, 637 k-points, 5 steps): 18 s on 16 vCPUs (AMD EPYC).", "Our DFT code, r²SCAN DFPT electron–phonon coupling with its ground state, Boltzmann resistivity and Eliashberg equations (9 atoms, 324 k-points, 12-point q-mesh, 6,144-point fine k- and q-mesh): 15 min on 60 vCPUs (Intel Xeon).", "Together these used 16 vCPU-hours."]}}